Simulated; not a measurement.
{"formula": "BaRu6O12", "space_group": "P4/n", "property": "phonon spectrum", "method": {"name": "harmonic phonons by finite displacements in r²SCAN", "program": "The DFT code for the forces and phonopy 4.13 for the interpolation, with our own scripts for the force constants and sums", "known_error": "In our tests on crystals that r²SCAN makes magnetic metals, the highest optical frequency at Γ, without any longitudinal shift, was typically 4% from the measured one and at worst 19% (12 crystals), but it gave a stable ferromagnet (hcp Co) a large imaginary mode in two programs."}, "notes": ["The force constants are from frozen waves at 6 distinct wavevectors, on a superlattice that is at least 18 Å across.", "The electrons are smeared by 0.15 eV, which weakens any anomaly that comes from the Fermi surface.", "The sums over the modes are given whether or not the crystal survives to each temperature, and leave out anharmonicity, thermal expansion, the electrons' part and the spins' part.", "The k-points can move a metal's low modes far: in our tests a denser mesh raised one by half in one metal, and made a large imaginary one real in another.", "The spectrum is that of this magnetic state, and weak moments that the real metal lacks could hide an instability.", "An instability that the Fermi surface causes between the calculated wavevectors could be missed, as could a weak one to a uniform strain.", "The Debye temperature is that of a Debye spectrum with the same mean frequency, and can lie far from the usual one, which rests on the sound waves.", "The dispersion's lines are in the reciprocal axes of the conventional cell, and run from Γ up to the wave that doubles the primitive cell. A point with * is interpolated, which is least sure for the lowest branches, and can make a real mode imaginary. Only the lowest and the highest modes are listed, and … stands for the rest.", "The remaining notes are on the crystal's structure and ground state.", "Without a U, r²SCAN can turn an insulating oxide or halide with moments into a metal.", "r²SCAN can give a metal moments that are too large, or that the real one lacks, and can choose the wrong order."], "caution": "Some of these results are doubtful; see the notes after them.", "structure": {"origin_choice": 2, "cell": {"a": 9.883, "c": 9.452}, "sites": [["Ba", "2c", 0.25, 0.25, 0.1254], ["Ba", "2c", 0.25, 0.25, 0.7055], ["Ru", "8g", 0.0816, 0.6008, 0.9171], ["Ru", "8g", 0.08, 0.6053, 0.5829], ["Ru", "8g", 0.0817, 0.6037, 0.2502], ["O", "8g", 0.0515, 0.4006, 0.2487], ["O", "8g", 0.0517, 0.4008, 0.5843], ["O", "8g", 0.0543, 0.3965, 0.9168], ["O", "8g", 0.0892, 0.7947, 0.9163], ["O", "8g", 0.0906, 0.7969, 0.2503], ["O", "8g", 0.0927, 0.7975, 0.5832]], "relaxed_in": "r²SCAN", "starting_structure": "a calculated one from the Materials Project"}, "values": {"has_imaginary_modes": false, "highest_frequency_cm-1": 711, "optical_frequencies_at_gamma_cm-1": [53, 57, 66, 70, 72, 72, 72, 72, 77, 77, 84, 84, 84, 85, 102, 102, 111, 126, 126, 126, 128, 136, 136, 136, 138, 138, 138, 141, 142, 149, 149, 151, 152, 152, 153, 153, 157, 158, 169, 171, 173, 175, 182, 187, 190, 193, 196, 196, 199, 199, 200, 201, 207, 210, 210, 212, 212, 212, 226, 226, 232, 232, 254, 254, 257, 264, 266, 272, 272, 276, 276, 276, 280, 284, 284, 287, 289, 289, 289, 289, 294, 294, 315, 318, 319, 319, 320, 320, 322, 324, 334, 334, 338, 338, 338, 349, 349, 357, 358, 359, 361, 361, 361, 405, 406, 414, 414, 416, 417, 417, 417, 418, 418, 430, 430, 430, 431, 431, 435, 437, 440, 440, 445, 447, 447, 447, 449, 450, 450, 453, 456, 456, 458, 458, 460, 460, 460, 461, 461, 462, 463, 467, 467, 468, 470, 470, 470, 471, 471, 473, 476, 476, 476, 477, 477, 479, 480, 481, 481, 481, 483, 485, 485, 485, 485, 487, 490, 490, 493, 494, 498, 499, 499, 504, 510, 534, 535, 541, 542, 542, 543, 543, 543, 544, 544, 546, 546, 547, 547, 548, 551, 551, 553, 554, 554, 554, 554, 556, 559, 565, 571, 665, 671, 671, 673, 673, 673, 673, 677, 686, 688, 688, 689, 690, 690, 691, 693, 694, 697, 700, 700, 702, 702, 708, 710], "frequencies_at_zone_boundary_cm-1": {"X": [39, 39, 47, 47, 60, 60, 73, 73, 75, 75, 77, 77, 78, 78, 82, 82, 93, 93, 105, 105, 114, 114, 131, 131, 132, 132, 138, 138, 140, 140, 142, 142, 145, 145, 151, 151, 155, 155, 158, 158, 161, 161, 167, 167, 182, 182, 185, 185, 196, 196, 202, 202, 203, 203, 211, 211, 212, 212, 215, 215, 220, 220, 224, 224, 238, 238, 251, 251, 268, 268, 271, 271, 274, 274, 276, 276, 286, 286, 289, 289, 293, 293, 294, 294, 300, 300, 314, 314, 322, 322, 323, 323, 326, 326, 332, 332, 336, 336, 352, 352, 356, 356, 360, 360, 362, 362, 407, 407, 412, 412, 417, 417, 420, 420, 422, 422, 426, 426, 430, 430, 433, 433, 438, 438, 443, 443, 447, 447, 448, 448, 451, 451, 453, 453, 456, 456, 458, 458, 460, 460, 462, 462, 464, 464, 467, 467, 470, 470, 471, 471, 473, 473, 474, 474, 477, 477, 477, 477, 479, 479, 481, 481, 483, 483, 484, 484, 489, 489, 491, 491, 492, 492, 494, 494, 498, 498, 507, 507, 532, 532, 538, 538, 542, 542, 543, 543, 546, 546, 546, 546, 548, 548, 549, 549, 552, 552, 554, 554, 555, 555, 557, 557, 569, 569, 667, 667, 671, 671, 673, 673, 675, 675, 687, 687, 689, 689, 690, 690, 691, 691, 695, 695, 701, 701, 701, 701, 709, 709], "Z": [50, 50, 56, 56, 60, 61, 75, 75, 78, 78, 78, 79, 82, 85, 85, 89, 92, 92, 95, 96, 118, 118, 126, 126, 132, 133, 136, 138, 139, 142, 144, 155, 155, 156, 159, 159, 169, 169, 171, 174, 176, 176, 177, 177, 182, 182, 184, 184, 185, 190, 194, 195, 198, 199, 206, 206, 206, 206, 206, 206, 217, 218, 221, 221, 223, 225, 227, 227, 230, 230, 232, 242, 242, 247, 251, 251, 282, 297, 308, 309, 310, 310, 310, 310, 320, 320, 320, 325, 325, 325, 325, 325, 327, 333, 333, 335, 339, 340, 340, 347, 350, 350, 366, 366, 385, 400, 400, 412, 416, 416, 416, 418, 419, 419, 421, 421, 432, 434, 439, 439, 440, 442, 442, 443, 443, 445, 446, 446, 448, 451, 451, 453, 455, 455, 456, 456, 456, 458, 460, 460, 462, 464, 464, 464, 464, 465, 465, 468, 469, 469, 470, 470, 470, 473, 474, 475, 476, 477, 481, 481, 483, 483, 483, 484, 485, 485, 485, 486, 486, 487, 487, 488, 488, 490, 495, 495, 518, 519, 522, 524, 528, 528, 529, 529, 529, 530, 532, 532, 550, 550, 551, 552, 552, 552, 554, 557, 557, 557, 558, 558, 558, 564, 568, 572, 668, 668, 668, 668, 668, 669, 671, 674, 685, 686, 691, 691, 692, 693, 693, 694, 698, 701, 701, 702, 702, 702, 708, 711], "M": [51, 51, 53, 53, 59, 59, 67, 67, 74, 74, 79, 79, 80, 80, 81, 81, 100, 100, 105, 105, 117, 117, 118, 118, 134, 134, 135, 135, 140, 140, 143, 143, 149, 149, 153, 153, 153, 153, 155, 155, 155, 155, 164, 164, 187, 187, 192, 192, 200, 200, 204, 204, 206, 206, 207, 207, 208, 208, 212, 212, 224, 224, 231, 231, 239, 239, 242, 242, 269, 269, 271, 271, 272, 272, 276, 276, 285, 285, 291, 291, 293, 293, 296, 296, 298, 298, 314, 314, 319, 319, 323, 323, 325, 325, 330, 330, 337, 337, 351, 351, 357, 357, 361, 361, 362, 362, 405, 405, 413, 413, 418, 418, 420, 420, 422, 422, 425, 425, 432, 432, 435, 435, 438, 438, 442, 442, 445, 445, 446, 446, 449, 449, 453, 453, 457, 457, 460, 460, 460, 460, 462, 462, 465, 465, 467, 467, 471, 471, 471, 471, 473, 473, 474, 474, 476, 476, 479, 479, 481, 481, 484, 484, 486, 486, 486, 486, 487, 487, 488, 488, 489, 489, 491, 491, 498, 498, 508, 508, 530, 530, 539, 539, 540, 540, 543, 543, 544, 544, 546, 546, 548, 548, 549, 549, 553, 553, 554, 554, 556, 556, 558, 558, 569, 569, 668, 668, 669, 669, 674, 674, 675, 675, 686, 686, 689, 689, 691, 691, 691, 691, 695, 695, 699, 699, 703, 703, 710, 710], "R": [58, 58, 60, 60, 67, 67, 73, 73, 75, 75, 78, 78, 85, 85, 89, 89, 92, 92, 96, 96, 112, 112, 118, 118, 131, 131, 138, 138, 141, 141, 153, 153, 159, 159, 162, 162, 168, 168, 171, 171, 173, 173, 176, 176, 185, 185, 190, 190, 195, 195, 196, 196, 199, 199, 201, 201, 204, 204, 209, 209, 213, 213, 216, 216, 226, 226, 228, 228, 233, 233, 237, 237, 243, 243, 248, 248, 298, 298, 307, 307, 310, 310, 312, 312, 315, 315, 317, 317, 325, 325, 329, 329, 332, 332, 334, 334, 336, 336, 340, 340, 356, 356, 360, 360, 392, 392, 409, 409, 411, 411, 416, 416, 420, 420, 422, 422, 436, 436, 437, 437, 440, 440, 443, 443, 446, 446, 449, 449, 452, 452, 454, 454, 455, 455, 456, 456, 457, 457, 460, 460, 461, 461, 463, 463, 464, 464, 465, 465, 467, 467, 468, 468, 470, 470, 472, 472, 477, 477, 480, 480, 483, 483, 484, 484, 486, 486, 487, 487, 488, 488, 490, 490, 490, 490, 493, 493, 520, 520, 523, 523, 529, 529, 529, 529, 530, 530, 531, 531, 547, 547, 550, 550, 553, 553, 554, 554, 557, 557, 558, 558, 565, 565, 569, 569, 666, 666, 667, 667, 670, 670, 672, 672, 686, 686, 692, 692, 693, 693, 693, 693, 700, 700, 702, 702, 702, 702, 710, 710], "A": [58, 58, 67, 67, 72, 72, 76, 76, 78, 78, 78, 78, 85, 85, 85, 85, 103, 103, 106, 106, 108, 108, 112, 112, 113, 113, 121, 121, 144, 144, 155, 155, 160, 160, 170, 170, 173, 173, 173, 173, 174, 174, 178, 178, 190, 190, 190, 190, 192, 192, 197, 197, 199, 199, 201, 201, 202, 202, 207, 207, 211, 211, 212, 212, 225, 225, 232, 232, 234, 234, 239, 239, 244, 244, 246, 246, 298, 298, 307, 307, 310, 310, 312, 312, 316, 316, 321, 321, 323, 323, 326, 326, 330, 330, 334, 334, 336, 336, 338, 338, 354, 354, 359, 359, 391, 391, 408, 408, 409, 409, 417, 417, 421, 421, 422, 422, 437, 437, 439, 439, 443, 443, 445, 445, 448, 448, 449, 449, 450, 450, 452, 452, 456, 456, 457, 457, 458, 458, 459, 459, 459, 459, 460, 460, 463, 463, 464, 464, 466, 466, 469, 469, 469, 469, 471, 471, 479, 479, 480, 480, 480, 480, 485, 485, 485, 485, 489, 489, 489, 489, 491, 491, 491, 491, 496, 496, 520, 520, 523, 523, 529, 529, 530, 530, 531, 531, 532, 532, 546, 546, 549, 549, 552, 552, 553, 553, 556, 556, 561, 561, 565, 565, 569, 569, 665, 665, 669, 669, 670, 670, 671, 671, 686, 686, 691, 691, 693, 693, 694, 694, 700, 700, 700, 700, 703, 703, 710, 710]}, "dispersion_cm-1": {"(ζ, 0, 0)": {"ζ = 0": [0, 0, 0, 53, 57, 66, 70, 72, 72, 72, 72, 77, 77, 84, 84, 84, 85, 102, 102, 111, 126, 127, 127, 128, "…", 697, 700, 700, 702, 702, 708, 710], "ζ = 1/4*": [20, 25, 44, 53, 57, 57, 70, 70, 73, 73, 74, 80, 81, 83, 83, "…", 700, 702, 702, 709, 710], "ζ = 1/2": [39, 39, 47, 47, 60, 60, 73, 73, 75, 75, 77, 77, 78, 78, 82, 82, 93, 93, 105, 105, 114, 114, 131, 131, 132, 132, 138, 138, 140, 140, "…", 691, 691, 695, 695, 701, 701, 701, 701, 709, 709]}, "(ζ, ζ, 0)": {"ζ = 0": [0, 0, 0, 53, 57, 66, 70, 72, 72, 72, 72, 77, 77, 84, 84, 84, 85, 102, 102, 111, 126, 127, 127, 128, "…", 697, 700, 700, 702, 702, 708, 710], "ζ = 1/4*": [27, 35, 53, 55, 57, 60, 67, 72, 73, 73, 75, 78, 79, 82, 83, 84, "…", 701, 702, 702, 709, 710], "ζ = 1/2": [51, 51, 53, 53, 59, 59, 67, 67, 74, 74, 79, 79, 80, 80, 81, 81, 100, 100, 105, 105, 117, 117, 118, 118, 134, 134, 135, 135, 139, 139, "…", 691, 691, 695, 695, 699, 699, 703, 703, 710, 710]}, "(0, 0, ζ)": {"ζ = 0": [0, 0, 0, 53, 57, 66, 70, 72, 72, 72, 72, 77, 77, 84, 84, 84, 85, 102, 102, 111, 126, 127, 127, 128, "…", 697, 700, 700, 702, 702, 708, 710], "ζ = 1/4*": [26, 26, 53, 56, 69, 69, 71, 72, 74, 74, 75, 77, 77, 82, 84, 84, 85, 106, 106, 112, 112, 114, "…", 700, 700, 700, 702, 702, 708, 711], "ζ = 1/2": [50, 50, 56, 56, 60, 61, 75, 75, 78, 78, 78, 79, 82, 85, 85, 89, 92, 92, 95, 96, 118, 118, 126, 126, "…", 701, 701, 702, 702, 702, 708, 711]}}, "density_of_states": {"bin_width_cm-1": 40, "percent_of_modes": [0, 5, 5, 6, 7, 7, 4, 5, 7, 1, 7, 17, 8, 10, 1, 0, 4, 7]}, "mean_frequency_cm-1": 376, "mean_frequency_by_element_cm-1": {"Ba": 77, "Ru": 240, "O": 469}, "debye_temperature_of_the_mean_frequency_K": 721, "widest_gap_cm-1": 92, "branch_groups": [{"branches": 204, "range_cm-1": [0, 572], "kinetic_energy_percent": {"O": 59, "Ru": 35}}, {"branches": 8, "range_cm-1": [664, 677], "kinetic_energy_percent": {"O": 96}}, {"branches": 16, "range_cm-1": [685, 711], "kinetic_energy_percent": {"O": 96}}], "zero_point_energy_meV_per_atom": 69.9, "vibrational_free_energy_meV_per_atom": {"50 K": 70, "100 K": 68, "200 K": 60, "298 K": 45, "600 K": -36, "1000 K": -199}, "vibrational_entropy_J_per_K_mol_atoms": {"50 K": 1.2, "100 K": 4.3, "200 K": 11.4, "298 K": 17.9, "600 K": 32.7, "1000 K": 44.9}, "isochoric_heat_capacity_J_per_K_mol_atoms": {"50 K": 2.5, "100 K": 6.7, "200 K": 14.2, "298 K": 18.6, "600 K": 23.0, "1000 K": 24.2}, "isochoric_specific_heat_at_298_K_J_per_g_K": 0.378, "mean_on_site_force_constant_N_per_m": {"Ba": 54, "Ru": 438, "O": 226}, "rms_displacement_along_one_axis_at_298_K_Å": {"Ba": 0.104, "Ru": 0.059, "O": 0.074}, "rms_displacement_along_one_axis_at_0_K_Å": {"Ba": 0.041, "Ru": 0.03, "O": 0.052}, "rms_displacement_by_axis_at_298_K_Å": {"Ba": {"c": 0.112, "perpendicular to c": 0.1}, "Ru": {"c": 0.05, "perpendicular to c": 0.063}, "O": {"c": 0.067, "perpendicular to c": 0.077}}}, "ground_state": {"method": "r²SCAN", "program": "dft", "energy_above_hull_meV_per_atom": 13, "magnetic_order": "antiferromagnetic"}, "notes_on_the_results": {"notes": ["The zone's boundary is listed only where a wave doubles the cell. The softest mode there has 64% of its kinetic energy on Ru, 20% on O and 16% on Ba, and moves the atoms mostly perpendicular to c.", "It's calculated as a metal, without LO–TO splitting, so if the real crystal has a gap, the top of each band of modes may be too low.", "The forces are those of its calculated antiferromagnetic order at 0 K.", "The remaining notes are on the crystal's structure and ground state.", "The ground state leaves out spin–orbit coupling, which is strong on Ru, and can change or remove the moments, and with them the order and any gap."]}, "run_times": {"this_property": ["r²SCAN single point, 85 runs (spin-polarised): from 3.0 min (76 atoms, 4×4×4 k-mesh) to 17 min (152 atoms, 32 k-points) on 16 vCPUs, summing to 11 h.", "r²SCAN single point, 178 runs (152 atoms, 32 k-points, spin-polarised): 5.1 to 26 min each on 32 vCPUs, summing to 30 h.", "phonopy, phonon spectrum and thermal properties from given force constants (76 atoms): 5 s on 4 vCPUs (AMD EPYC).", "phonopy, phonon density of states from given force constants (76 atoms): 2 s on 4 vCPUs (AMD EPYC).", "phonopy, phonon dispersion from given force constants (76 atoms): 2 s on 4 vCPUs (AMD EPYC).", "Together these used 1125 vCPU-hours."]}}